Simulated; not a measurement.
{"material": "amorphous Tm₀.₈Ta₀.₂O₁.₇ on 4H-SiC", "family": "amorphous insulators on GaN and silicon carbide", "design": {"channel": "4H-SiC", "host": "Tm", "guest": "Ta", "share": 0.2, "nitrogen": 0}, "what": "one periodic stack of amorphous Tm₀.₈Ta₀.₂O₁.₇ and 4H-SiC(0001), with two interfaces", "formula": "Ta7Tm27C120H24O70Si120", "method": "Quenched from the melt with the learned potential PET-MAD, and partly relaxed in r²SCAN (our DFT code) with the channel's inner planes held. The barriers use this stack's line-up, HSE06 edges for the channel, and dielectric-dependent PBE0 edges for the vibrating glass. The channel is two mirrored halves, whose backs are capped with hydrogen and face each other across a gap.", "check_against_measurements": {"summary": "Barriers for holes were compared with 18 photoemission values from three groups, mostly of simple oxides on GaN. A change of insulator within one group's values was 0.63 eV off, against 1.03 eV for predicting no change, but among the metal oxides alone it was hardly better than predicting no change. Barriers for electrons failed the same check (1.6 eV off, no better than no change), and oxynitrides, the interface's own dipole and the other properties are unchecked.", "properties": {"barrier for holes": {"bar": "missed, with an error in a change of 0.63 eV, where 0.5 was allowed and predicting no change gives 1.03", "least_change_taken_as_resolved": "0.65 eV"}}, "failed": {"barrier for electrons": "an error in a change of 1.63 eV, against a bar of 0.50 and 1.60 for predicting no change"}}, "known_limit": "Against 12 measured cases on GaN and SiC, ten of this method's conduction edges were within about 0.8 eV, as often high as low. MgO's was about 3 eV too low, and that of an oxide of Al and Ti 1.5 eV too high. So a change in the barrier for electrons between insulators was no better than predicting none. Where our DFT code holds a lanthanide's 4f shell in the core, it uses pslibrary's PAW files with an added f projector. That projector was set by agreement with VASP, so a repeat in VASP isn't wholly independent.", "caveats": ["The learned potential treated Tm as Lu. DFT has Tm with its 4f shell in the core, so the edges leave out any 4f levels.", "By our own rule, a cell is partly crystallised if its cations' strongest Bragg peak is over half a perfect crystal's. Glassy ones have 0.15 to 0.4 of it, and some lie between.", "The hybrid's gaps of these glasses can miss those of real films by about 2 eV either way. Silica's is 9.9 eV against a measured 8.9 (Afanas'ev and Stesmans, 2000), and MgO's barriers on GaN are 2.3 eV for holes and 0.1 for electrons, against a measured 1.2 and 2.8 (Supardan and colleagues, 2019)."], "quench_ps": 13.8, "partly_crystallised": false, "strongest_bragg_peak_of_the_cations": 0.335, "barriers_ev": {"electrons": 0.209, "holes": 2.502}, "r2scan_gap_at_one_k_point_ev": 0.926, "largest_force_left_ev_angstrom": 0.205, "structure_from_learned_potential": {"lattice_angstrom": [[9.228, 5.328, 0.0], [-9.228, 5.328, 0.0], [0.0, 0.0, 44.443]], "sites_fractional": [["Si", 0.002, 0.5044, 0.618], ["Si", 0.1643, 0.8359, 0.6181], ["Si", 0.0028, 0.0039, 0.6176], ["Si", 0.1671, 0.3355, 0.619], ["Si", 0.333, 0.6708, 0.6169], ["Si", 0.3381, 0.1713, 0.6183], ["Si", 0.4986, 0.5007, 0.6159], ["Si", 0.6642, 0.83, 0.616], ["Si", 0.5033, 0.002, 0.618], ["Si", 0.6728, 0.3335, 0.6159], ["Si", 0.8275, 0.6613, 0.617], ["Si", 0.8363, 0.1698, 0.6166], ["C", 0.1671, 0.6709, 0.6032], ["C", 0.3344, 0.0019, 0.6042], ["C", 0.1695, 0.1694, 0.6036], ["C", 0.3317, 0.5019, 0.6032], ["C", 0.5002, 0.8349, 0.6024], ["C", 0.5033, 0.3349, 0.6029], ["C", 0.6651, 0.6654, 0.6018], ["C", 0.8343, 0.0005, 0.6035], ["C", 0.6683, 0.1656, 0.6023], ["C", 0.8356, 0.5013, 0.6021], ["C", 0.9971, 0.8335, 0.6038], ["C", 0.0024, 0.3364, 0.6033], ["Si", 0.1666, 0.6675, 0.5604], ["Si", 0.3334, 0.0003, 0.5608], ["Si", 0.1672, 0.1672, 0.5607], ["Si", 0.3325, 0.5001, 0.5604], ["Si", 0.4997, 0.8336, 0.56], ["Si", 0.5004, 0.3333, 0.5602], ["Si", 0.6664, 0.6662, 0.5597], ["Si", 0.8337, 0.0002, 0.5603], ["Si", 0.6668, 0.1661, 0.56], ["Si", 0.8339, 0.5003, 0.56], ["Si", 0.9996, 0.8334, 0.5606], ["Si", 0.0006, 0.3341, 0.5605], ["C", 0.1667, 0.5, 0.5459], ["C", 0.3333, 0.8333, 0.5459], ["C", 0.1667, 1.0, 0.5459], ["C", 0.3333, 0.3333, 0.5459], ["C", 0.5, 0.6667, 0.5459], ["C", 0.5, 0.1667, 0.5459], ["C", 0.6667, 0.5, 0.5459], ["C", 0.8333, 0.8333, 0.5459], ["C", 0.6667, 1.0, 0.5459], ["C", 0.8333, 0.3333, 0.5459], ["C", 0.0, 0.6667, 0.5459], ["C", 0.0, 0.1667, 0.5459], ["Si", 0.1667, 0.5, 0.5033], ["Si", 0.3333, 0.8333, 0.5033], ["Si", 0.1667, 1.0, 0.5033], ["Si", 0.3333, 0.3333, 0.5033], ["Si", 0.5, 0.6667, 0.5033], ["Si", 0.5, 0.1667, 0.5033], ["Si", 0.6667, 0.5, 0.5033], ["Si", 0.8333, 0.8333, 0.5033], ["Si", 0.6667, 1.0, 0.5033], ["Si", 0.8333, 0.3333, 0.5033], ["Si", 0.0, 0.6667, 0.5033], ["Si", 0.0, 0.1667, 0.5033], ["C", 0.1667, 0.6667, 0.4891], ["C", 0.3333, 0.0, 0.4891], ["C", 0.1667, 0.1667, 0.4891], ["C", 0.3333, 0.5, 0.4891], ["C", 0.5, 0.8333, 0.4891], ["C", 0.5, 0.3333, 0.4891], ["C", 0.6667, 0.6667, 0.4891], ["C", 0.8333, 0.0, 0.4891], ["C", 0.6667, 0.1667, 0.4891], ["C", 0.8333, 0.5, 0.4891], ["C", 0.0, 0.8333, 0.4891], ["C", 0.0, 0.3333, 0.4891], ["Si", 0.1667, 0.6667, 0.4466], ["Si", 0.3333, 0.0, 0.4466], ["Si", 0.1667, 0.1667, 0.4466], ["Si", 0.3333, 0.5, 0.4466], ["Si", 0.5, 0.8333, 0.4466], ["Si", 0.5, 0.3333, 0.4466], ["Si", 0.6667, 0.6667, 0.4466], ["Si", 0.8333, 0.0, 0.4466], ["Si", 0.6667, 0.1667, 0.4466], ["Si", 0.8333, 0.5, 0.4466], ["Si", 0.0, 0.8333, 0.4466], ["Si", 0.0, 0.3333, 0.4466], ["C", 1.0, 0.5, 0.4326], ["C", 0.1667, 0.8333, 0.4326], ["C", 0.0, 0.0, 0.4326], ["C", 0.1667, 0.3333, 0.4326], ["C", 0.3333, 0.6667, 0.4326], ["C", 0.3333, 0.1667, 0.4326], ["C", 0.5, 0.5, 0.4326], ["C", 0.6667, 0.8333, 0.4326], ["C", 0.5, 1.0, 0.4326], ["C", 0.6667, 0.3333, 0.4326], ["C", 0.8333, 0.6667, 0.4326], ["C", 0.8333, 0.1667, 0.4326], ["Si", 1.0, 0.5, 0.39], ["Si", 0.1667, 0.8333, 0.39], ["Si", 0.0, 0.0, 0.39], ["Si", 0.1667, 0.3333, 0.39], ["Si", 0.3333, 0.6667, 0.39], ["Si", 0.3333, 0.1667, 0.39], ["Si", 0.5, 0.5, 0.39], ["Si", 0.6667, 0.8333, 0.39], ["Si", 0.5, 1.0, 0.39], ["Si", 0.6667, 0.3333, 0.39], ["Si", 0.8333, 0.6667, 0.39], ["Si", 0.8333, 0.1667, 0.39], ["C", 0.1667, 0.6667, 0.3758], ["C", 0.3333, 0.0, 0.3758], ["C", 0.1667, 0.1667, 0.3758], ["C", 0.3333, 0.5, 0.3758], ["C", 0.5, 0.8333, 0.3758], ["C", 0.5, 0.3333, 0.3758], ["C", 0.6667, 0.6667, 0.3758], ["C", 0.8333, 0.0, 0.3758], ["C", 0.6667, 0.1667, 0.3758], ["C", 0.8333, 0.5, 0.3758], ["C", 0.0, 0.8333, 0.3758], ["C", 0.0, 0.3333, 0.3758], ["H", 0.1667, 0.6667, 0.3517], ["H", 0.3333, 0.0, 0.3517], ["H", 0.1667, 0.1667, 0.3517], ["H", 0.3333, 0.5, 0.3517], ["H", 0.5, 0.8333, 0.3517], ["H", 0.5, 0.3333, 0.3517], ["H", 0.6667, 0.6667, 0.3517], ["H", 0.8333, 0.0, 0.3517], ["H", 0.6667, 0.1667, 0.3517], ["H", 0.8333, 0.5, 0.3517], ["H", 0.0, 0.8333, 0.3517], ["H", 0.0, 0.3333, 0.3517], ["Si", 0.9985, 0.5038, 1.0], ["Si", 0.1713, 0.8381, 0.9994], ["Si", 0.0014, 0.999, 0.0011], ["Si", 0.1639, 0.3321, 0.9978], ["Si", 0.3354, 0.6687, 0.9989], ["Si", 0.3316, 0.168, 0.0014], ["Si", 0.5064, 0.5104, 0.9968], ["Si", 0.6703, 0.8386, 0.0006], ["Si", 0.5028, 0.0058, 0.0003], ["Si", 0.6695, 0.3351, 0.0007], ["Si", 0.8351, 0.6683, 0.0008], ["Si", 0.8315, 0.1678, 0.0011], ["C", 0.1678, 0.6692, 0.0135], ["C", 0.3354, 0.0026, 0.0145], ["C", 0.1664, 0.1688, 0.0147], ["C", 0.3349, 0.5003, 0.0121], ["C", 0.5017, 0.8371, 0.0135], ["C", 0.5022, 0.3388, 0.012], ["C", 0.6695, 0.6711, 0.0141], ["C", 0.8354, 0.0033, 0.0147], ["C", 0.6672, 0.1695, 0.0152], ["C", 0.8328, 0.5014, 0.0148], ["C", 0.0028, 0.8328, 0.0143], ["C", 0.9996, 0.3365, 0.0133], ["Si", 0.1668, 0.6671, 0.0562], ["Si", 0.3334, 0.9999, 0.0568], ["Si", 0.1665, 0.1674, 0.0567], ["Si", 0.3337, 0.4997, 0.0555], ["Si", 0.5001, 0.8339, 0.0563], ["Si", 0.5004, 0.3351, 0.0559], ["Si", 0.6667, 0.6672, 0.0565], ["Si", 0.8336, 0.0005, 0.0569], ["Si", 0.6667, 0.1672, 0.0572], ["Si", 0.8333, 0.5001, 0.057], ["Si", 0.0007, 0.833, 0.0567], ["Si", 0.0003, 0.3341, 0.0562], ["C", 0.1667, 0.5, 0.0707], ["C", 0.3333, 0.8333, 0.0707], ["C", 0.1667, 1.0, 0.0707], ["C", 0.3333, 0.3333, 0.0707], ["C", 0.5, 0.6667, 0.0707], ["C", 0.5, 0.1667, 0.0707], ["C", 0.6667, 0.5, 0.0707], ["C", 0.8333, 0.8333, 0.0707], ["C", 0.6667, 1.0, 0.0707], ["C", 0.8333, 0.3333, 0.0707], ["C", 0.0, 0.6667, 0.0707], ["C", 0.0, 0.1667, 0.0707], ["Si", 0.1667, 0.5, 0.1133], ["Si", 0.3333, 0.8333, 0.1133], ["Si", 0.1667, 1.0, 0.1133], ["Si", 0.3333, 0.3333, 0.1133], ["Si", 0.5, 0.6667, 0.1133], ["Si", 0.5, 0.1667, 0.1133], ["Si", 0.6667, 0.5, 0.1133], ["Si", 0.8333, 0.8333, 0.1133], ["Si", 0.6667, 1.0, 0.1133], ["Si", 0.8333, 0.3333, 0.1133], ["Si", 0.0, 0.6667, 0.1133], ["Si", 0.0, 0.1667, 0.1133], ["C", 0.1667, 0.6667, 0.1275], ["C", 0.3333, 0.0, 0.1275], ["C", 0.1667, 0.1667, 0.1275], ["C", 0.3333, 0.5, 0.1275], ["C", 0.5, 0.8333, 0.1275], ["C", 0.5, 0.3333, 0.1275], ["C", 0.6667, 0.6667, 0.1275], ["C", 0.8333, 0.0, 0.1275], ["C", 0.6667, 0.1667, 0.1275], ["C", 0.8333, 0.5, 0.1275], ["C", 0.0, 0.8333, 0.1275], ["C", 0.0, 0.3333, 0.1275], ["Si", 0.1667, 0.6667, 0.17], ["Si", 0.3333, 0.0, 0.17], ["Si", 0.1667, 0.1667, 0.17], ["Si", 0.3333, 0.5, 0.17], ["Si", 0.5, 0.8333, 0.17], ["Si", 0.5, 0.3333, 0.17], ["Si", 0.6667, 0.6667, 0.17], ["Si", 0.8333, 0.0, 0.17], ["Si", 0.6667, 0.1667, 0.17], ["Si", 0.8333, 0.5, 0.17], ["Si", 0.0, 0.8333, 0.17], ["Si", 0.0, 0.3333, 0.17], ["C", 1.0, 0.5, 0.184], ["C", 0.1667, 0.8333, 0.184], ["C", 0.0, 0.0, 0.184], ["C", 0.1667, 0.3333, 0.184], ["C", 0.3333, 0.6667, 0.184], ["C", 0.3333, 0.1667, 0.184], ["C", 0.5, 0.5, 0.184], ["C", 0.6667, 0.8333, 0.184], ["C", 0.5, 1.0, 0.184], ["C", 0.6667, 0.3333, 0.184], ["C", 0.8333, 0.6667, 0.184], ["C", 0.8333, 0.1667, 0.184], ["Si", 1.0, 0.5, 0.2266], ["Si", 0.1667, 0.8333, 0.2266], ["Si", 0.0, 0.0, 0.2266], ["Si", 0.1667, 0.3333, 0.2266], ["Si", 0.3333, 0.6667, 0.2266], ["Si", 0.3333, 0.1667, 0.2266], ["Si", 0.5, 0.5, 0.2266], ["Si", 0.6667, 0.8333, 0.2266], ["Si", 0.5, 1.0, 0.2266], ["Si", 0.6667, 0.3333, 0.2266], ["Si", 0.8333, 0.6667, 0.2266], ["Si", 0.8333, 0.1667, 0.2266], ["C", 0.1667, 0.6667, 0.2408], ["C", 0.3333, 0.0, 0.2408], ["C", 0.1667, 0.1667, 0.2408], ["C", 0.3333, 0.5, 0.2408], ["C", 0.5, 0.8333, 0.2408], ["C", 0.5, 0.3333, 0.2408], ["C", 0.6667, 0.6667, 0.2408], ["C", 0.8333, 0.0, 0.2408], ["C", 0.6667, 0.1667, 0.2408], ["C", 0.8333, 0.5, 0.2408], ["C", 0.0, 0.8333, 0.2408], ["C", 0.0, 0.3333, 0.2408], ["H", 0.1667, 0.6667, 0.2649], ["H", 0.3333, 0.0, 0.2649], ["H", 0.1667, 0.1667, 0.2649], ["H", 0.3333, 0.5, 0.2649], ["H", 0.5, 0.8333, 0.2649], ["H", 0.5, 0.3333, 0.2649], ["H", 0.6667, 0.6667, 0.2649], ["H", 0.8333, 0.0, 0.2649], ["H", 0.6667, 0.1667, 0.2649], ["H", 0.8333, 0.5, 0.2649], ["H", 0.0, 0.8333, 0.2649], ["H", 0.0, 0.3333, 0.2649], ["O", 0.3957, 0.2641, 0.7135], ["O", 0.106, 0.3059, 0.8624], ["O", 0.4079, 0.8095, 0.7748], ["Tm", 0.7322, 0.9924, 0.6834], ["O", 0.9117, 0.1731, 0.7929], ["O", 0.8122, 0.6495, 0.6537], ["O", 0.798, 0.1426, 0.7229], ["O", 0.1867, 0.8501, 0.962], ["O", 0.6869, 0.3296, 0.6524], ["O", 0.194, 0.9804, 0.7782], ["Tm", 0.003, 0.2631, 0.75], ["Tm", 0.5667, 0.3859, 0.6816], ["O", 0.9966, 0.4435, 0.7308], ["O", 0.3356, 0.6833, 0.6543], ["Tm", 0.5207, 0.1504, 0.8655], ["O", 0.6954, 0.891, 0.7732], ["Ta", 0.2036, 0.767, 0.8654], ["Tm", 0.4846, 0.6508, 0.6831], ["O", 0.3505, 0.1879, 0.6555], ["O", 0.0514, 0.6653, 0.7743], ["O", 0.1986, 0.6048, 0.884], ["O", 0.2002, 0.79, 0.7247], ["Tm", 0.1898, 0.1634, 0.8619], ["O", 0.5561, 0.5927, 0.777], ["Tm", 0.8653, 0.3467, 0.6833], ["Tm", 0.3534, 0.9421, 0.8023], ["O", 0.3165, 0.9683, 0.8523], ["O", 0.443, 0.1451, 0.9132], ["O", 0.3214, 0.5686, 0.7178], ["Tm", 0.7148, 0.9726, 0.8804], ["O", 0.9864, 0.5163, 0.9629], ["O", 0.7501, 0.1844, 0.8582], ["Tm", 0.7267, 0.7423, 0.7439], ["O", 0.8225, 0.883, 0.9082], ["O", 0.5348, 0.5448, 0.9602], ["Tm", 0.2152, 0.6244, 0.7496], ["O", 0.7334, 0.5978, 0.8357], ["O", 0.7037, 0.8611, 0.8384], ["Tm", 0.5943, 0.9885, 0.7473], ["O", 0.1947, 0.4522, 0.7787], ["Ta", 0.6539, 0.7116, 0.9316], ["O", 0.274, 0.7258, 0.8284], ["Tm", 0.3303, 0.8447, 0.6814], ["O", 0.6753, 0.8414, 0.9636], ["Tm", 0.182, 0.6602, 0.9334], ["O", 0.2322, 0.8522, 0.9065], ["Tm", 0.5238, 0.7386, 0.8054], ["O", 0.8993, 0.6925, 0.7257], ["O", 0.1569, 0.8397, 0.6557], ["Tm", 0.952, 0.8146, 0.681], ["O", 0.3167, 0.1501, 0.9649], ["O", 0.9983, 0.9787, 0.8458], ["Ta", 0.6681, 0.1508, 0.9339], ["O", 0.8285, 0.6533, 0.9636], ["O", 0.1719, 0.2365, 0.7349], ["Tm", 0.5281, 0.437, 0.8156], ["O", 0.5548, 0.0993, 0.8155], ["O", 0.5076, 0.9985, 0.655], ["O", 0.839, 0.1729, 0.6539], ["O", 0.8211, 0.882, 0.7065], ["Tm", 0.9124, 0.6011, 0.8146], ["Ta", 0.2698, 0.0277, 0.9311], ["Tm", 0.8784, 0.9653, 0.8054], ["O", 0.1384, 0.9891, 0.7206], ["O", 0.1581, 0.0892, 0.9086], ["O", 0.0176, 0.7259, 0.8559], ["O", 0.002, 0.5081, 0.6544], ["O", 0.4192, 0.2674, 0.8494], ["Tm", 0.3864, 0.4507, 0.7452], ["O", 0.577, 0.5615, 0.7148], ["Ta", 0.8134, 0.5059, 0.9341], ["Ta", 0.3169, 0.1415, 0.7477], ["O", 0.7115, 0.3659, 0.7109], ["O", 0.4504, 0.0788, 0.7524], ["Tm", 0.9412, 0.3603, 0.8798], ["O", 0.7246, 0.3237, 0.9092], ["O", 0.0106, 0.0101, 0.6555], ["O", 0.4949, 0.5016, 0.6529], ["O", 0.5169, 0.0321, 0.9635], ["Ta", 0.0685, 0.826, 0.7495], ["Tm", 0.7802, 0.2467, 0.8127], ["O", 0.1681, 0.33, 0.6558], ["O", 0.9087, 0.8126, 0.7772], ["Tm", 0.8418, 0.7671, 0.8676], ["Tm", 0.1861, 0.1843, 0.6839], ["O", 0.8126, 0.1559, 0.9641], ["O", 0.1386, 0.3103, 0.9619], ["O", 0.8484, 0.1661, 0.9103], ["O", 0.9672, 0.5542, 0.9088], ["O", 0.9976, 0.9852, 0.9652], ["O", 0.3337, 0.6705, 0.9629], ["O", 0.7352, 0.6005, 0.9094], ["O", 0.5262, 0.8663, 0.7078], ["Tm", 0.001, 0.1297, 0.935], ["Tm", 0.8333, 0.4819, 0.7454], ["O", 0.7531, 0.4144, 0.7901], ["O", 0.9632, 0.4475, 0.834], ["O", 0.3872, 0.2847, 0.7772], ["O", 0.4103, 0.5378, 0.8295], ["O", 0.6535, 0.817, 0.6527], ["Tm", 0.1924, 0.4793, 0.8275], ["O", 0.5435, 0.7306, 0.9041], ["O", 0.6866, 0.3346, 0.963], ["O", 0.5696, 0.0111, 0.9043]]}, "structure_after_r2scan": {"lattice_angstrom": [[9.228, 5.328, 0.0], [-9.228, 5.328, 0.0], [0.0, 0.0, 44.443]], "sites_fractional": [["Si", 0.001, 0.5035, 0.6173], ["Si", 0.1651, 0.8353, 0.6178], ["Si", 0.0014, 0.0018, 0.6169], ["Si", 0.1665, 0.3356, 0.6181], ["Si", 0.3315, 0.6732, 0.6172], ["Si", 0.3377, 0.1699, 0.6174], ["Si", 0.498, 0.5006, 0.6151], ["Si", 0.6623, 0.8276, 0.6159], ["Si", 0.505, 0.0022, 0.6176], ["Si", 0.6728, 0.3331, 0.6151], ["Si", 0.8265, 0.6598, 0.6162], ["Si", 0.8354, 0.1681, 0.6165], ["C", 0.1659, 0.6702, 0.6029], ["C", 0.335, 0.0012, 0.604], ["C", 0.1687, 0.1686, 0.6033], ["C", 0.331, 0.5032, 0.6032], ["C", 0.4998, 0.8347, 0.6022], ["C", 0.503, 0.3345, 0.6026], ["C", 0.6648, 0.6649, 0.6013], ["C", 0.8329, 0.9989, 0.6035], ["C", 0.6687, 0.1655, 0.602], ["C", 0.8352, 0.5006, 0.6015], ["C", 0.9973, 0.8324, 0.6036], ["C", 0.0011, 0.3351, 0.6031], ["Si", 0.1665, 0.6674, 0.5604], ["Si", 0.3336, 0.9999, 0.5608], ["Si", 0.167, 0.167, 0.5605], ["Si", 0.3324, 0.5007, 0.5604], ["Si", 0.4996, 0.8335, 0.5601], ["Si", 0.5005, 0.3333, 0.56], ["Si", 0.6663, 0.6662, 0.5596], ["Si", 0.8332, 0.9997, 0.5604], ["Si", 0.6669, 0.166, 0.5599], ["Si", 0.8339, 0.5002, 0.5597], ["Si", 0.9995, 0.8329, 0.5605], ["Si", 0.0003, 0.3338, 0.5604], ["C", 0.1667, 0.5, 0.5459], ["C", 0.3333, 0.8333, 0.5459], ["C", 0.1667, 1.0, 0.5459], ["C", 0.3333, 0.3333, 0.5459], ["C", 0.5, 0.6667, 0.5459], ["C", 0.5, 0.1667, 0.5459], ["C", 0.6667, 0.5, 0.5459], ["C", 0.8333, 0.8333, 0.5459], ["C", 0.6667, 1.0, 0.5459], ["C", 0.8333, 0.3333, 0.5459], ["C", 0.0, 0.6667, 0.5459], ["C", 0.0, 0.1667, 0.5459], ["Si", 0.1667, 0.5, 0.5033], ["Si", 0.3333, 0.8333, 0.5033], ["Si", 0.1667, 1.0, 0.5033], ["Si", 0.3333, 0.3333, 0.5033], ["Si", 0.5, 0.6667, 0.5033], ["Si", 0.5, 0.1667, 0.5033], ["Si", 0.6667, 0.5, 0.5033], ["Si", 0.8333, 0.8333, 0.5033], ["Si", 0.6667, 1.0, 0.5033], ["Si", 0.8333, 0.3333, 0.5033], ["Si", 0.0, 0.6667, 0.5033], ["Si", 0.0, 0.1667, 0.5033], ["C", 0.1667, 0.6667, 0.4891], ["C", 0.3333, 0.0, 0.4891], ["C", 0.1667, 0.1667, 0.4891], ["C", 0.3333, 0.5, 0.4891], ["C", 0.5, 0.8333, 0.4891], ["C", 0.5, 0.3333, 0.4891], ["C", 0.6667, 0.6667, 0.4891], ["C", 0.8333, 0.0, 0.4891], ["C", 0.6667, 0.1667, 0.4891], ["C", 0.8333, 0.5, 0.4891], ["C", 0.0, 0.8333, 0.4891], ["C", 0.0, 0.3333, 0.4891], ["Si", 0.1667, 0.6667, 0.4466], ["Si", 0.3333, 0.0, 0.4466], ["Si", 0.1667, 0.1667, 0.4466], ["Si", 0.3333, 0.5, 0.4466], ["Si", 0.5, 0.8333, 0.4466], ["Si", 0.5, 0.3333, 0.4466], ["Si", 0.6667, 0.6667, 0.4466], ["Si", 0.8333, 0.0, 0.4466], ["Si", 0.6667, 0.1667, 0.4466], ["Si", 0.8333, 0.5, 0.4466], ["Si", 0.0, 0.8333, 0.4466], ["Si", 0.0, 0.3333, 0.4466], ["C", 1.0, 0.5, 0.4326], ["C", 0.1667, 0.8333, 0.4326], ["C", 0.0, 0.0, 0.4326], ["C", 0.1667, 0.3333, 0.4326], ["C", 0.3333, 0.6667, 0.4326], ["C", 0.3333, 0.1667, 0.4326], ["C", 0.5, 0.5, 0.4326], ["C", 0.6667, 0.8333, 0.4326], ["C", 0.5, 1.0, 0.4326], ["C", 0.6667, 0.3333, 0.4326], ["C", 0.8333, 0.6667, 0.4326], ["C", 0.8333, 0.1667, 0.4326], ["Si", 1.0, 0.5, 0.39], ["Si", 0.1667, 0.8333, 0.39], ["Si", 0.0, 0.0, 0.39], ["Si", 0.1667, 0.3333, 0.39], ["Si", 0.3333, 0.6667, 0.39], ["Si", 0.3333, 0.1667, 0.39], ["Si", 0.5, 0.5, 0.39], ["Si", 0.6667, 0.8333, 0.39], ["Si", 0.5, 1.0, 0.39], ["Si", 0.6667, 0.3333, 0.39], ["Si", 0.8333, 0.6667, 0.39], ["Si", 0.8333, 0.1667, 0.39], ["C", 0.1667, 0.6667, 0.3758], ["C", 0.3333, 0.0, 0.3758], ["C", 0.1667, 0.1667, 0.3758], ["C", 0.3333, 0.5, 0.3758], ["C", 0.5, 0.8333, 0.3758], ["C", 0.5, 0.3333, 0.3758], ["C", 0.6667, 0.6667, 0.3758], ["C", 0.8333, 0.0, 0.3758], ["C", 0.6667, 0.1667, 0.3758], ["C", 0.8333, 0.5, 0.3758], ["C", 0.0, 0.8333, 0.3758], ["C", 0.0, 0.3333, 0.3758], ["H", 0.1667, 0.6667, 0.3517], ["H", 0.3333, 0.0, 0.3517], ["H", 0.1667, 0.1667, 0.3517], ["H", 0.3333, 0.5, 0.3517], ["H", 0.5, 0.8333, 0.3517], ["H", 0.5, 0.3333, 0.3517], ["H", 0.6667, 0.6667, 0.3517], ["H", 0.8333, 0.0, 0.3517], ["H", 0.6667, 0.1667, 0.3517], ["H", 0.8333, 0.5, 0.3517], ["H", 0.0, 0.8333, 0.3517], ["H", 0.0, 0.3333, 0.3517], ["Si", 0.9957, 0.5008, 0.0003], ["Si", 0.169, 0.8333, 0.0003], ["Si", 0.0067, 0.9949, 0.0008], ["Si", 0.1578, 0.3244, 0.9971], ["Si", 0.3325, 0.6642, 0.9986], ["Si", 0.3317, 0.1639, 0.0001], ["Si", 0.5019, 0.505, 0.9973], ["Si", 0.6699, 0.8348, 1.0], ["Si", 0.5, 0.001, 0.0014], ["Si", 0.6674, 0.3314, 0.0017], ["Si", 0.8318, 0.6631, 0.0004], ["Si", 0.83, 0.1662, 0.0021], ["C", 0.1664, 0.6655, 0.0137], ["C", 0.3334, 0.9994, 0.0147], ["C", 0.1672, 0.1655, 0.0143], ["C", 0.3304, 0.495, 0.0117], ["C", 0.501, 0.8327, 0.0133], ["C", 0.5, 0.3348, 0.012], ["C", 0.6672, 0.6674, 0.0138], ["C", 0.8378, 0.0007, 0.0135], ["C", 0.6653, 0.166, 0.0159], ["C", 0.8306, 0.4984, 0.0151], ["C", 0.9997, 0.8274, 0.0145], ["C", 0.9979, 0.3342, 0.0136], ["Si", 0.1666, 0.6664, 0.0564], ["Si", 0.333, 0.9996, 0.0569], ["Si", 0.1669, 0.1669, 0.0565], ["Si", 0.3326, 0.4985, 0.0553], ["Si", 0.4999, 0.8328, 0.0563], ["Si", 0.4996, 0.334, 0.056], ["Si", 0.6664, 0.6665, 0.0564], ["Si", 0.8344, 0.0, 0.0566], ["Si", 0.6664, 0.1667, 0.0576], ["Si", 0.8329, 0.4998, 0.0572], ["Si", 0.9998, 0.8319, 0.0569], ["Si", 0.0002, 0.334, 0.0564], ["C", 0.1667, 0.5, 0.0707], ["C", 0.3333, 0.8333, 0.0707], ["C", 0.1667, 1.0, 0.0707], ["C", 0.3333, 0.3333, 0.0707], ["C", 0.5, 0.6667, 0.0707], ["C", 0.5, 0.1667, 0.0707], ["C", 0.6667, 0.5, 0.0707], ["C", 0.8333, 0.8333, 0.0707], ["C", 0.6667, 1.0, 0.0707], ["C", 0.8333, 0.3333, 0.0707], ["C", 0.0, 0.6667, 0.0707], ["C", 0.0, 0.1667, 0.0707], ["Si", 0.1667, 0.5, 0.1133], ["Si", 0.3333, 0.8333, 0.1133], ["Si", 0.1667, 1.0, 0.1133], ["Si", 0.3333, 0.3333, 0.1133], ["Si", 0.5, 0.6667, 0.1133], ["Si", 0.5, 0.1667, 0.1133], ["Si", 0.6667, 0.5, 0.1133], ["Si", 0.8333, 0.8333, 0.1133], ["Si", 0.6667, 1.0, 0.1133], ["Si", 0.8333, 0.3333, 0.1133], ["Si", 0.0, 0.6667, 0.1133], ["Si", 0.0, 0.1667, 0.1133], ["C", 0.1667, 0.6667, 0.1275], ["C", 0.3333, 0.0, 0.1275], ["C", 0.1667, 0.1667, 0.1275], ["C", 0.3333, 0.5, 0.1275], ["C", 0.5, 0.8333, 0.1275], ["C", 0.5, 0.3333, 0.1275], ["C", 0.6667, 0.6667, 0.1275], ["C", 0.8333, 0.0, 0.1275], ["C", 0.6667, 0.1667, 0.1275], ["C", 0.8333, 0.5, 0.1275], ["C", 0.0, 0.8333, 0.1275], ["C", 0.0, 0.3333, 0.1275], ["Si", 0.1667, 0.6667, 0.17], ["Si", 0.3333, 0.0, 0.17], ["Si", 0.1667, 0.1667, 0.17], ["Si", 0.3333, 0.5, 0.17], ["Si", 0.5, 0.8333, 0.17], ["Si", 0.5, 0.3333, 0.17], ["Si", 0.6667, 0.6667, 0.17], ["Si", 0.8333, 0.0, 0.17], ["Si", 0.6667, 0.1667, 0.17], ["Si", 0.8333, 0.5, 0.17], ["Si", 0.0, 0.8333, 0.17], ["Si", 0.0, 0.3333, 0.17], ["C", 1.0, 0.5, 0.184], ["C", 0.1667, 0.8333, 0.184], ["C", 0.0, 0.0, 0.184], ["C", 0.1667, 0.3333, 0.184], ["C", 0.3333, 0.6667, 0.184], ["C", 0.3333, 0.1667, 0.184], ["C", 0.5, 0.5, 0.184], ["C", 0.6667, 0.8333, 0.184], ["C", 0.5, 1.0, 0.184], ["C", 0.6667, 0.3333, 0.184], ["C", 0.8333, 0.6667, 0.184], ["C", 0.8333, 0.1667, 0.184], ["Si", 1.0, 0.5, 0.2266], ["Si", 0.1667, 0.8333, 0.2266], ["Si", 0.0, 0.0, 0.2266], ["Si", 0.1667, 0.3333, 0.2266], ["Si", 0.3333, 0.6667, 0.2266], ["Si", 0.3333, 0.1667, 0.2266], ["Si", 0.5, 0.5, 0.2266], ["Si", 0.6667, 0.8333, 0.2266], ["Si", 0.5, 1.0, 0.2266], ["Si", 0.6667, 0.3333, 0.2266], ["Si", 0.8333, 0.6667, 0.2266], ["Si", 0.8333, 0.1667, 0.2266], ["C", 0.1667, 0.6667, 0.2408], ["C", 0.3333, 0.0, 0.2408], ["C", 0.1667, 0.1667, 0.2408], ["C", 0.3333, 0.5, 0.2408], ["C", 0.5, 0.8333, 0.2408], ["C", 0.5, 0.3333, 0.2408], ["C", 0.6667, 0.6667, 0.2408], ["C", 0.8333, 0.0, 0.2408], ["C", 0.6667, 0.1667, 0.2408], ["C", 0.8333, 0.5, 0.2408], ["C", 0.0, 0.8333, 0.2408], ["C", 0.0, 0.3333, 0.2408], ["H", 0.1667, 0.6667, 0.2649], ["H", 0.3333, 0.0, 0.2649], ["H", 0.1667, 0.1667, 0.2649], ["H", 0.3333, 0.5, 0.2649], ["H", 0.5, 0.8333, 0.2649], ["H", 0.5, 0.3333, 0.2649], ["H", 0.6667, 0.6667, 0.2649], ["H", 0.8333, 0.0, 0.2649], ["H", 0.6667, 0.1667, 0.2649], ["H", 0.8333, 0.5, 0.2649], ["H", 0.0, 0.8333, 0.2649], ["H", 0.0, 0.3333, 0.2649], ["O", 0.3879, 0.267, 0.7105], ["O", 0.0923, 0.292, 0.8617], ["O", 0.3895, 0.7669, 0.7763], ["Tm", 0.7262, 0.9834, 0.6833], ["O", 0.9097, 0.1645, 0.7935], ["O", 0.8101, 0.6453, 0.6528], ["O", 0.7834, 0.125, 0.7246], ["O", 0.1789, 0.8418, 0.9629], ["O", 0.6883, 0.3294, 0.6515], ["O", 0.2166, 0.9608, 0.7741], ["Tm", 0.9963, 0.2405, 0.7492], ["Tm", 0.566, 0.3861, 0.6801], ["O", 0.9837, 0.4212, 0.7305], ["O", 0.3324, 0.6944, 0.6543], ["Tm", 0.5055, 0.1525, 0.8728], ["O", 0.6927, 0.8762, 0.773], ["Ta", 0.1951, 0.7566, 0.8671], ["Tm", 0.4638, 0.6393, 0.6821], ["O", 0.3484, 0.1844, 0.6546], ["O", 0.035, 0.643, 0.7731], ["O", 0.2136, 0.6188, 0.8881], ["O", 0.1827, 0.7572, 0.7227], ["Tm", 0.1843, 0.155, 0.8655], ["O", 0.5618, 0.5739, 0.7753], ["Tm", 0.8624, 0.3452, 0.682], ["Tm", 0.3399, 0.9022, 0.8029], ["O", 0.3598, 0.9361, 0.8533], ["O", 0.3494, 0.1221, 0.9054], ["O", 0.3004, 0.529, 0.7164], ["Tm", 0.6631, 0.9372, 0.8817], ["O", 0.9794, 0.5128, 0.9632], ["O", 0.7081, 0.1549, 0.8565], ["Tm", 0.7278, 0.7393, 0.7409], ["O", 0.7965, 0.8681, 0.9071], ["O", 0.5261, 0.5372, 0.9604], ["Tm", 0.2024, 0.5974, 0.7474], ["O", 0.7327, 0.5957, 0.8332], ["O", 0.7015, 0.8526, 0.8397], ["Tm", 0.5826, 0.9773, 0.7484], ["O", 0.1809, 0.4233, 0.7765], ["Ta", 0.6403, 0.6966, 0.9315], ["O", 0.2024, 0.6809, 0.8271], ["Tm", 0.3411, 0.8719, 0.6837], ["O", 0.6854, 0.8412, 0.9627], ["Tm", 0.1696, 0.6583, 0.9348], ["O", 0.1763, 0.8398, 0.9069], ["Tm", 0.5301, 0.7162, 0.8036], ["O", 0.8905, 0.6771, 0.7246], ["O", 0.1609, 0.8421, 0.6553], ["Tm", 0.956, 0.8085, 0.6799], ["O", 0.3202, 0.1464, 0.9634], ["O", 0.0076, 0.9711, 0.8445], ["Ta", 0.6568, 0.1426, 0.936], ["O", 0.8221, 0.6451, 0.9629], ["O", 0.1637, 0.2037, 0.7357], ["Tm", 0.5298, 0.4163, 0.8121], ["O", 0.5546, 0.0556, 0.7932], ["O", 0.5161, 0.0025, 0.6546], ["O", 0.8375, 0.1683, 0.654], ["O", 0.8296, 0.8834, 0.7053], ["Tm", 0.9187, 0.5859, 0.8163], ["Ta", 0.2061, 0.0088, 0.9329], ["Tm", 0.8783, 0.9575, 0.8048], ["O", 0.136, 0.9667, 0.7171], ["O", 0.0944, 0.0689, 0.9094], ["O", 0.0037, 0.7105, 0.8583], ["O", 0.9995, 0.5067, 0.6537], ["O", 0.4069, 0.2397, 0.8449], ["Tm", 0.3871, 0.4308, 0.7435], ["O", 0.5726, 0.559, 0.7132], ["Ta", 0.8015, 0.4912, 0.9342], ["Ta", 0.3146, 0.122, 0.7418], ["O", 0.7079, 0.363, 0.71], ["O", 0.4281, 0.0432, 0.7288], ["Tm", 0.9191, 0.3262, 0.8775], ["O", 0.6773, 0.3016, 0.9099], ["O", 0.0082, 0.0049, 0.6546], ["O", 0.492, 0.4996, 0.6519], ["O", 0.5131, 0.0258, 0.9648], ["Ta", 0.0645, 0.8083, 0.7477], ["Tm", 0.756, 0.2179, 0.8106], ["O", 0.1663, 0.3302, 0.655], ["O", 0.9208, 0.8246, 0.7742], ["Tm", 0.8367, 0.7646, 0.866], ["Tm", 0.1812, 0.1802, 0.6815], ["O", 0.8072, 0.1553, 0.965], ["O", 0.1171, 0.2871, 0.9618], ["O", 0.8124, 0.1394, 0.9096], ["O", 0.9458, 0.5087, 0.9085], ["O", 0.0231, 0.9789, 0.9642], ["O", 0.3273, 0.6654, 0.9625], ["O", 0.7255, 0.5885, 0.9095], ["O", 0.5207, 0.8442, 0.7079], ["Tm", 0.952, 0.0975, 0.9385], ["Tm", 0.8237, 0.4665, 0.7461], ["O", 0.7403, 0.3989, 0.792], ["O", 0.9422, 0.4138, 0.834], ["O", 0.4057, 0.2622, 0.7725], ["O", 0.3968, 0.5128, 0.8261], ["O", 0.6478, 0.8098, 0.6524], ["Tm", 0.1758, 0.4539, 0.8238], ["O", 0.5217, 0.7152, 0.9055], ["O", 0.6827, 0.3274, 0.9636], ["O", 0.5359, 0.007, 0.9075]]}, "definitions": "The barrier for holes is the channel's valence edge less the insulator's, and that for electrons is the insulator's conduction edge less the channel's. By our own rule, the glass's valence edge passes over one filled level for every 20 anions, which in oxides usually puts it 0.2 to 0.7 eV under the highest, and with nitrogen can put it further. Its conduction edge passes over up to as many empty levels that are spread over fewer than ten atoms.", "run_times": ["r²SCAN and HSE06 on the channel's crystal in our DFT code (8 atoms): 8 s on 16 vCPUs (Intel Xeon).", "melt, quench and vibrations of the glass with PET-MAD, 6 runs (97 atoms): 732 to 1,465 s each on 4 vCPUs (AMD EPYC, Intel Xeon).", "r²SCAN relaxation of the glass in our DFT code, 6 runs (97 atoms): 130 to 481 s each on 16 vCPUs (AMD EPYC, Intel Xeon).", "levels of the glass in our DFT code, once with HSE06 and twice with dielectric-dependent PBE0, 6 runs (97 atoms): 181 to 296 s each on 16 vCPUs (AMD EPYC).", "melt and quench of the insulator on the channel with PET-MAD, 10 runs (272 atoms): 606 to 1,728 s each on 16 vCPUs (AMD EPYC, Intel Xeon).", "r²SCAN relaxation of the stack in our DFT code, 10 runs (368 atoms): 291 to 757 s each on 16 vCPUs (Intel Xeon)."]}